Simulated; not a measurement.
{"material": "amorphous SiO₂/largely crystalline HfO₂ with an oxide layer of 75% Ta and 25% Be", "family": "dipole layers between amorphous silica and largely crystalline hafnia", "design": {"dopant": "Ta", "codopant": "Be", "share": 25}, "added_cations_1e14_per_cm2": {"Be": 1.81, "Ta": 5.44}, "method": "Learned potentials made this structure. NEP89 quenched the two films, and PET-MAD relaxed them, and then, with every mass set to 25 u, melted the middle of the stack at 5000 K, held it at 3200 K for 4.5 ps, cooled it to 1400 K in 9 ps and then to 100 K, and relaxed it. r²SCAN at 500 eV (PAW, Γ point, dipole correction) then relaxed it for up to 12 steps, towards 0.12 eV/Å. Atoms tagged 0 stayed where the potentials put them, and those tagged 2 moved as one body. The undoped stacks' and crystalline oxides' values were calculated beforehand in the DFT code, with the same PAW files. A threshold shift is the vacuum step of a blank, which is the same stack with a layer of HfO₂, less this stack's.", "check_against_measurements": "This method missed its check: for six elements, differences between mean shifts were 0.32 V off, where 0.25 was allowed and predicting no change gives 0.44. That supports a large change's direction, and not its size. The other quantities are unchecked. No measured shift was compared for Be.", "limits": "There is no silicon channel, gate metal or fixed charge, and the layer was put at the interface by hand. The potentials have no explicit long-range electrostatics. PET-MAD's energies favour large dipoles more than r²SCAN's do, so it probably exaggerates differences between layers. The slab's free faces can set its gap. The melt's height is fixed by an assumed volume for each oxide, which the added thickness mostly repeats.", "note": "This is one small glass. Its step scatters from glass to glass by 0.6 to 1.2 V, depending on the layer, so only the mean of many is a prediction. A state's shares are as the DFT code divides it among the atoms, and another division would give other shares.", "zero_of_the_shifts": "The blank only adds HfO₂ to HfO₂, which should shift nothing, yet its vacuum step lies 0.26 ± 0.05 V from that of the stack with no layer, for an unknown cause. So the zero of these shifts is unsure by about that much, and those from the blank were mostly more negative than the measured ones. This layer's mean shift is negative from the blank and positive from the stack with no layer, so the calculation doesn't show which way it moves a threshold.", "threshold_shift_of_all_cells_V": {"mean": -0.051, "standard_error": 0.069, "cells": 128, "mean_from_the_stack_with_no_layer": 0.214}, "r2SCAN": {"vacuum_step_hafnia_less_silica_eV": -1.003, "slab_gap_eV": 3.482, "highest_filled_state_shares": {"Si": 0.0, "O": 0.95, "Hf": 0.05, "Ta": 0.0, "Be": 0.0}, "lowest_empty_state_shares": {"Si": 0.01, "O": 0.35, "Hf": 0.06, "Ta": 0.58, "Be": 0.0}, "threshold_shift_V": -0.541, "largest_force_left_eV_per_angstrom": 0.119, "dopants": {"Be": {"effective_coordination_number": 3.44, "oxygen_bond_angstrom": 1.596, "share_of_its_oxygens_on_Si": 0.29, "share_of_its_oxygens_on_Hf": 0.57}, "Ta": {"effective_coordination_number": 4.96, "oxygen_bond_angstrom": 1.924, "share_of_its_oxygens_on_Si": 0.48, "share_of_its_oxygens_on_Hf": 0.44}}, "Si_O_Si_bridges": 40, "oxygens_on_one_Si": 16, "O_O_bonds": 0}, "structure_from_the_learned_potentials": {"cell_angstrom": [10.5, 10.5, 29.0], "elements": "Si O Si Si Si O O O O Si O O Si O O O O O Si O O Si O O Si Si O Si O Si O O O O Si O O Si O Si O O O Si Si O Si Si Si O Si O O O Si O O O O O O O O Si O O O O O Si O O Hf O Hf O O O O O O Hf O O O Hf Hf O Hf O O Hf Hf Hf O O Hf O Hf O O Hf Hf Hf O Hf O O O Hf O O Hf Hf Hf O O O O O O Hf O O Hf O O O O O O O O O O Hf O O Hf Hf O O O O O Ta Ta O O O O O Ta Ta Be O O O O Ta O O O O O O Ta O Be", "tags": "0000100111000100000111001101100111011011100001101100001110011011110010002212121222122121222221112111211221222211221221211221112222211111121111111111111111111111111111111", "positions_angstrom": [[8.664, 9.329, 6.19], [10.185, 8.838, 6.129], [7.684, 6.596, 6.043], [7.259, 2.282, 8.469], [7.14, 5.899, 15.023], [2.057, 10.131, 6.111], [5.978, 1.662, 7.676], [2.56, 5.592, 11.182], [4.594, 6.812, 12.216], [2.783, 2.388, 9.039], [9.453, 3.037, 5.196], [3.985, 9.291, 7.587], [4.941, 5.082, 6.216], [9.976, 9.535, 10.127], [10.035, 4.465, 7.446], [1.264, 8.725, 8.175], [8.048, 9.364, 7.71], [1.68, 3.224, 8.243], [7.469, 8.053, 8.51], [7.59, 10.066, 11.44], [3.707, 7.291, 9.608], [8.698, 9.004, 10.993], [6.226, 5.941, 5.7], [8.746, 0.332, 5.58], [5.293, 4.299, 9.071], [3.999, 6.228, 10.822], [8.416, 2.32, 7.354], [7.308, 1.161, 11.403], [4.226, 3.113, 9.158], [5.539, 1.998, 6.13], [4.389, 0.881, 5.859], [0.216, 5.435, 12.375], [0.676, 7.307, 10.455], [7.558, 1.504, 9.834], [3.386, 0.126, 6.901], [8.011, 1.148, 14.893], [0.396, 4.842, 9.866], [2.026, 5.938, 6.064], [2.229, 2.173, 10.497], [3.394, 9.763, 11.35], [6.813, 3.781, 8.921], [6.88, 1.986, 5.207], [7.811, 8.13, 5.442], [4.512, 8.522, 8.888], [0.859, 4.606, 8.36], [9.551, 3.201, 14.168], [8.204, 2.327, 13.828], [1.22, 8.806, 6.554], [0.972, 5.818, 10.991], [5.143, 5.192, 10.398], [9.922, 4.499, 5.817], [8.8, 5.603, 5.421], [1.813, 5.718, 7.665], [5.887, 7.891, 8.369], [6.281, 8.352, 16.225], [9.172, 1.536, 19.802], [3.173, 6.568, 15.139], [4.932, 5.23, 7.82], [3.539, 5.602, 5.598], [2.03, 9.483, 10.579], [8.484, 1.841, 12.308], [0.9, 5.006, 5.3], [4.575, 9.551, 10.24], [0.862, 8.755, 9.755], [7.945, 7.933, 10.041], [8.496, 4.225, 18.991], [4.967, 3.49, 5.906], [1.839, 7.519, 5.811], [6.806, 9.656, 16.969], [8.409, 1.913, 5.783], [7.998, 6.759, 7.658], [3.024, 1.074, 8.144], [6.433, 5.26, 22.278], [7.544, 3.51, 21.987], [10.489, 10.489, 19.584], [10.266, 0.008, 21.79], [5.551, 8.638, 14.758], [7.875, 1.761, 23.801], [9.314, 9.418, 15.413], [5.066, 1.758, 23.753], [10.265, 3.503, 21.785], [3.768, 0.008, 23.376], [10.405, 6.326, 18.173], [2.296, 0.007, 21.984], [7.546, 0.013, 21.988], [8.436, 5.679, 17.721], [1.181, 1.758, 22.267], [7.356, 1.404, 17.677], [1.183, 8.758, 22.269], [2.624, 8.759, 23.799], [2.624, 1.76, 23.792], [9.02, 3.508, 23.374], [1.183, 5.256, 22.268], [10.027, 3.234, 19.695], [6.075, 1.841, 20.007], [9.196, 9.913, 18.205], [6.434, 8.762, 22.276], [3.488, 8.935, 12.832], [1.137, 2.67, 16.173], [7.272, 7.02, 18.452], [5.017, 0.011, 21.793], [1.441, 7.045, 19.375], [2.865, 1.427, 18.809], [9.02, 0.01, 23.376], [7.877, 5.259, 23.804], [1.058, 6.132, 16.434], [10.318, 1.759, 23.746], [5.067, 5.259, 23.752], [2.295, 7.008, 21.985], [6.43, 1.761, 22.277], [1.07, 9.687, 13.572], [1.225, 1.667, 20.101], [3.769, 7.007, 23.377], [3.766, 3.508, 23.376], [6.383, 0.135, 18.949], [10.263, 7.007, 21.786], [5.067, 8.758, 23.749], [0.392, 7.01, 14.583], [2.624, 5.258, 23.798], [6.245, 8.881, 20.003], [2.582, 5.164, 17.402], [9.023, 7.008, 23.377], [7.877, 8.764, 23.803], [10.102, 1.533, 16.656], [4.45, 5.191, 16.32], [3.393, 3.34, 19.348], [5.016, 7.008, 21.793], [10.318, 5.256, 23.742], [5.016, 3.508, 21.794], [2.296, 3.51, 21.981], [10.319, 8.753, 23.745], [6.201, 5.341, 20.283], [1.442, 5.142, 20.045], [0.779, 8.695, 20.196], [1.778, 10.276, 18.375], [5.535, 7.052, 19.381], [9.626, 5.389, 16.02], [7.545, 7.012, 21.993], [5.314, 3.682, 19.682], [3.232, 8.991, 17.589], [4.514, 0.94, 14.472], [2.773, 1.985, 16.989], [3.776, 3.178, 12.603], [0.855, 3.439, 18.139], [5.039, 7.735, 17.147], [4.293, 7.494, 13.95], [2.805, 0.119, 14.172], [5.092, 5.072, 18.186], [6.99, 4.937, 16.308], [3.062, 9.403, 15.591], [1.731, 1.534, 14.584], [9.191, 8.358, 12.418], [8.573, 0.437, 16.651], [10.16, 8.645, 14.008], [2.131, 4.288, 18.766], [4.506, 3.569, 15.29], [6.888, 3.285, 13.879], [7.484, 7.352, 15.742], [1.659, 7.81, 17.375], [5.094, 2.562, 13.713], [4.421, 0.082, 18.463], [3.45, 7.633, 19.193], [5.571, 6.032, 14.553], [3.216, 0.654, 12.191], [5.923, 1.562, 12.108], [1.185, 4.44, 15.082], [10.037, 5.014, 14.097], [8.24, 5.694, 13.851], [3.037, 2.164, 11.722]]}, "structure_after_r2SCAN": {"cell_angstrom": [10.5, 10.5, 29.0], "elements": "Si O Si Si Si O O O O Si O O Si O O O O O Si O O Si O O Si Si O Si O Si O O O O Si O O Si O Si O O O Si Si O Si Si Si O Si O O O Si O O O O O O O O Si O O O O O Si O O Hf O Hf O O O O O O Hf O O O Hf Hf O Hf O O Hf Hf Hf O O Hf O Hf O O Hf Hf Hf O Hf O O O Hf O O Hf Hf Hf O O O O O O Hf O O Hf O O O O O O O O O O Hf O O Hf Hf O O O O O Ta Ta O O O O O Ta Ta Be O O O O Ta O O O O O O Ta O Be", "tags": "0000100111000100000111001101100111011011100001101100001110011011110010002212121222122121222221112111211221222211221221211221112222211111121111111111111111111111111111111", "positions_angstrom": [[8.664, 9.329, 6.19], [10.185, 8.838, 6.129], [7.684, 6.596, 6.043], [7.259, 2.282, 8.469], [7.473, 6.047, 14.906], [2.057, 10.131, 6.111], [5.978, 1.662, 7.676], [2.665, 5.479, 11.033], [4.581, 6.814, 12.258], [2.798, 2.404, 9.042], [9.453, 3.037, 5.196], [3.985, 9.291, 7.587], [4.941, 5.082, 6.216], [10.043, 9.547, 10.121], [10.035, 4.465, 7.446], [1.264, 8.725, 8.175], [8.048, 9.364, 7.71], [1.68, 3.224, 8.243], [7.469, 8.053, 8.51], [7.676, 10.072, 11.445], [3.73, 7.332, 9.663], [8.773, 9.001, 10.991], [6.226, 5.941, 5.7], [8.746, 0.332, 5.58], [5.319, 4.318, 9.077], [4.074, 6.234, 10.839], [8.416, 2.32, 7.354], [7.462, 1.173, 11.366], [4.245, 3.136, 9.166], [5.539, 1.998, 6.13], [4.389, 0.881, 5.859], [0.428, 5.496, 12.325], [0.871, 7.375, 10.49], [7.632, 1.472, 9.787], [3.386, 0.126, 6.901], [8.38, 1.183, 14.794], [0.375, 4.92, 9.84], [2.026, 5.938, 6.064], [2.277, 2.249, 10.524], [3.523, 9.846, 11.254], [6.828, 3.774, 8.929], [6.88, 1.986, 5.207], [7.811, 8.13, 5.442], [4.512, 8.522, 8.888], [0.859, 4.606, 8.36], [9.844, 3.231, 14.02], [8.487, 2.359, 13.72], [1.22, 8.806, 6.554], [1.104, 5.848, 10.917], [5.255, 5.254, 10.382], [9.922, 4.499, 5.817], [8.8, 5.603, 5.421], [1.813, 5.718, 7.665], [5.887, 7.891, 8.369], [6.7, 8.51, 15.98], [9.759, 1.656, 19.659], [3.491, 6.625, 15.1], [4.932, 5.23, 7.82], [3.539, 5.602, 5.598], [2.131, 9.607, 10.512], [8.692, 1.844, 12.196], [0.9, 5.006, 5.3], [4.683, 9.617, 10.148], [0.95, 8.813, 9.761], [7.991, 7.947, 10.033], [9.016, 4.288, 18.854], [4.967, 3.49, 5.906], [1.839, 7.519, 5.811], [7.223, 9.761, 16.813], [8.409, 1.913, 5.783], [7.998, 6.759, 7.658], [3.024, 1.074, 8.144], [7.075, 5.345, 22.092], [8.187, 3.595, 21.802], [11.018, 10.579, 19.406], [10.908, 0.092, 21.604], [5.974, 8.814, 14.522], [8.518, 1.846, 23.616], [9.74, 9.506, 15.376], [5.709, 1.842, 23.568], [10.907, 3.588, 21.6], [4.411, 0.092, 23.191], [10.855, 6.413, 18.073], [2.939, 0.091, 21.799], [8.189, 0.097, 21.802], [8.898, 5.774, 17.636], [1.824, 1.842, 22.081], [7.776, 1.523, 17.542], [1.825, 8.842, 22.084], [3.267, 8.843, 23.613], [3.266, 1.845, 23.607], [9.663, 3.592, 23.189], [1.825, 5.341, 22.082], [10.593, 3.347, 19.54], [6.639, 1.914, 19.854], [9.593, 10.017, 18.134], [7.076, 8.846, 22.09], [3.712, 9.038, 12.712], [1.574, 2.734, 16.024], [7.729, 7.143, 18.275], [5.659, 0.095, 21.608], [1.941, 7.113, 19.222], [3.378, 1.506, 18.568], [9.662, 0.094, 23.191], [8.52, 5.343, 23.618], [1.49, 6.201, 16.296], [10.961, 1.843, 23.56], [5.71, 5.344, 23.566], [2.938, 7.092, 21.8], [7.073, 1.845, 22.091], [1.329, 9.704, 13.446], [1.809, 1.736, 19.923], [4.412, 7.091, 23.192], [4.409, 3.592, 23.191], [6.85, 0.188, 18.802], [10.906, 7.091, 21.6], [5.709, 8.842, 23.563], [0.712, 7.066, 14.495], [3.266, 5.342, 23.612], [6.791, 8.956, 19.859], [3.036, 5.286, 17.296], [9.665, 7.092, 23.192], [8.519, 8.848, 23.617], [10.518, 1.657, 16.571], [4.9, 5.375, 16.245], [3.969, 3.386, 19.117], [5.658, 7.092, 21.607], [10.961, 5.34, 23.557], [5.658, 3.592, 21.608], [2.938, 3.594, 21.795], [10.961, 8.837, 23.56], [6.822, 5.401, 20.1], [2.003, 5.198, 19.882], [1.398, 8.814, 20.011], [2.24, 10.385, 18.106], [6.043, 7.112, 19.273], [10.02, 5.426, 15.952], [8.187, 7.096, 21.807], [5.886, 3.754, 19.524], [3.688, 9.041, 17.409], [4.73, 1.061, 14.405], [3.245, 2.025, 16.738], [3.98, 3.268, 12.557], [1.407, 3.504, 17.981], [5.471, 7.822, 16.872], [4.542, 7.684, 13.954], [3.083, 0.166, 14.017], [5.508, 5.267, 18.136], [7.318, 5.128, 16.22], [3.503, 9.286, 15.303], [1.952, 1.535, 14.434], [9.332, 8.386, 12.4], [9.011, 0.543, 16.556], [10.424, 8.674, 13.926], [2.686, 4.361, 18.605], [4.865, 3.736, 15.21], [7.175, 3.314, 13.811], [7.912, 7.512, 15.516], [2.103, 7.882, 17.243], [5.336, 2.677, 13.647], [4.893, 0.134, 18.288], [3.958, 7.754, 19.004], [5.904, 6.226, 14.456], [3.424, 0.751, 12.087], [6.102, 1.641, 12.068], [1.55, 4.494, 14.961], [10.341, 5.027, 14.038], [8.561, 5.714, 13.77], [3.184, 2.281, 11.689]]}, "run_times": ["melt and quench of 2 cells with the learned potential PET-MAD, 64 runs (169 atoms): 2,091 to 5,476 s each on 4 vCPUs (AMD EPYC, Intel Xeon).", "r²SCAN relaxation, 128 runs (169 atoms): 141 to 1,250 s each on 16 vCPUs (AMD EPYC, Intel Xeon).", "HSE06 single point, 4 runs (169 atoms): 439 to 1,078 s each on 16 vCPUs (AMD EPYC, Intel Xeon)."]}